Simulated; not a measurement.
{"formula": "NiP2", "space_group": "C2/c", "property": "an insulator's gap by self-consistent GW, with excitons in the screening", "method": {"name": "QSGW with the vertex, starting from the crystal as relaxed in r²SCAN", "program": "VASP 6.6.1; our DFT code", "as_run": ["QSGW with the vertex, by VASP on top of our DFT code's G₀W₀, on the structure that r²SCAN relaxed in our DFT code, without spin–orbit coupling or phonons. Starting from HSE06, the levels and orbitals are iterated in both G and the screening, first plainly and then with the attraction between electrons and holes in the screening."], "in_general": "Quasiparticle self-consistent GW, with a vertex that adds the attraction between electrons and holes to its screening, and so removes most of plain QSGW's excess. A like method missed measured gaps by 0.3 eV on average over 101 crystals (Großmann and colleagues, 2025). Spin–orbit coupling and phonons, which both narrow gaps, are left out. Our DFT code calculates the first step and VASP the further cycles. Our own scripts extrapolate the first step in plane waves and k-points, add the cycles' change, corrected for their coarse mesh, and interpolate onto denser bands."}, "notes": ["QSGW with the vertex, by VASP on top of our DFT code's G₀W₀, on the structure that r²SCAN relaxed in our DFT code, without spin–orbit coupling or phonons. Starting from HSE06, the levels and orbitals are iterated in both G and the screening, first plainly and then with the attraction between electrons and holes in the screening.", "The attraction between electrons and holes makes the electrons screen more strongly, and that is what narrows the gap."], "caution": "Some of these results are doubtful; see the notes after them.", "structure": {"cell": {"a": 6.472, "b": 5.574, "c": 5.596, "beta": 119.16}, "sites": [["Ni", "4c", 0.25, 0.25, 0], ["P", "8f", 0.1953, 0.115, 0.3332]], "relaxed_in": "r²SCAN", "starting_structure": "a measured one from the Crystallography Open Database"}, "values": {"band_gap_by_QSGW_with_the_vertex_in_eV": null, "least_direct_gap_by_QSGW_with_the_vertex_in_eV": null}, "notes_on_the_results": {"notes": ["Band gap by QSGW with the vertex: not settled. It is roughly 0.8 eV, but the error is too large to count it.", "Between the two edge states HSE06 gives a gap of 1.37 eV, one step of GW from it gives 0.61, QSGW gives 0.90 and QSGW with the vertex gives 0.80.", "If the gap lies between d levels of Ni, it is among the least sure in GW, and two starts can differ by over 0.5 eV. "], "on_the_method": {"caveats": ["The vertex's step is from 18 k-points, with 20 filled bands and 27 empty ones. The numerical error is about ±0.36 eV, its largest part from interpolating between the mesh's k-points."]}}, "run_times": {"this_calculation": ["Our DFT code, G₀W₀@HSE06 quasiparticle energies with their ground state, 2 runs (6 atoms, 228 bands, 100 eV screening cutoff): 10 s (2×2×2 k-mesh) and 45 s (75 k-points) on 4 vCPUs (Intel Xeon).", "Our DFT code, G₀W₀@HSE06 quasiparticle energies with their ground state, 4 runs (6 atoms): from 13 s (2×2×2 k-mesh, 867 bands, 260 eV screening cutoff) to 70 s (2×2×2 k-mesh, 1,629 bands, 400 eV screening cutoff) on 16 vCPUs, summing to 2.5 min.", "Our DFT code, G₀W₀@HSE06 quasiparticle energies with their ground state (6 atoms, 288 k-points, 228 bands, 100 eV screening cutoff): 38 s on 60 vCPUs (AMD EPYC).", "Our DFT code, r²SCAN single point with band energies, 2 runs (6 atoms, 240 k-points): 9 s (bands at 56 k-points) and 9 s (bands at 77 k-points) on 4 vCPUs (Intel Xeon)."]}}